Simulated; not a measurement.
{"formula": "CeAl2", "space_group": "Fd-3m", "property": "the elastic constants, and the bulk, shear and Young's moduli", "method": {"name": "small strains, starting from the crystal as relaxed in optB86b-vdW", "program": "VASP 6.6.1", "run_in": "optB86b-vdW", "as_run": ["VASP strained the relaxed crystal, in optB86b-vdW."], "in_general": "The cell is strained slightly along each independent direction, its atoms are relaxed, and the elastic constants are read from the stresses, in the ground state's own method and magnetic order. The moduli are Hill's means for a dense polycrystal at 0 K. They say how a perfect crystal gives at first, and nothing of when it yields or breaks. Our DFT code, VASP or ABINIT gives the forces and stresses, and our own scripts fit the constants to them. Outside our DFT code they also relax the atoms, and they correct VASP's stress for its cutoff."}, "notes": ["VASP strained the relaxed crystal, in optB86b-vdW."], "values": {"bulk_modulus_in_GPa": 75, "shear_modulus_in_GPa": 49, "Young's_modulus_in_GPa": 121}, "structure": {"origin_choice": 2, "cell": {"a": 7.925}, "sites": [["Ce", "8a", 0.125, 0.125, 0.125], ["Al", "16d", 0.5, 0.5, 0.5]], "relaxed_in": "optB86b-vdW", "starting_structure": "a measured one from the Crystallography Open Database"}, "notes_on_the_results": {"notes": ["Elastic constants in GPa (atoms relaxed under strains of about 2%): C₁₁ = 160, C₁₂ = 32.2, C₄₄ = 41.0.", "A polycrystal, by Hill's mean: bulk modulus 74.8 GPa, shear modulus 49.0 GPa, Young's modulus 121 GPa, Poisson's ratio 0.23."]}, "run_times": {"this_calculation": ["The learned potential PET-OMat, finite-difference Hessian to precondition DFT's relaxation, 3 runs (6 atoms): 1 to 10 s each on 4 vCPUs (AMD EPYC), summing to 21 s.", "VASP, optB86b-vdW relaxation in a fixed cell for the elastic constants, 3 runs (6 atoms, 12×12×12 k-mesh, spin-polarised): from 2.3 min (1 step) to 14 min (3 steps) on 16 vCPUs, summing to 28 min.", "Together these used 7.4 vCPU-hours."]}}